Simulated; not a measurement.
{"formula": "Li3YbSb2", "space_group": "P-3m1", "property": "electric field gradients and quadrupole couplings", "method": {"name": "r²SCAN", "program": "dft", "known_error": "In our tests on 74 crystals, none a known magnet or with a U, 83 quadrupole couplings lay typically 10% from the measured ones, but small ones can be far off, and in four salts with nearly degenerate d orbitals Fe's Mössbauer splittings were mostly 1.6 to 3 times too large."}, "notes": ["The gradients are for atoms at rest. Vzz is the tensor's principal value of largest size. A coupling is the size of eQVzz/h, for the isotope's tabulated quadrupole moment Q (Stone, IAEA, INDC(NDS)-0833, 2021). A site's number counts its element's sites in the structure's order.", "Spin–orbit coupling is left out, which can move the gradients at and beside Yb and Sb. In our tests it moved some heavy elements' by next to nothing, and Bi's in Bi₂Se₃ by over half.", "The gradients are those of the magnetic state, whose order, uneven filling of the orbitals or slight distortion can give a site a gradient or an asymmetry that the structure's symmetry forbids. Where it makes a site's atoms differ, the largest is given. An NQR line leaves out the hyperfine field of that order, which would split it.", "The remaining notes are on the crystal's structure and ground state.", "r²SCAN binds trivalent Yb too weakly, by about 0.6 eV for each Yb atom beyond its usual error, and divalent YbCl₂ by 0.4, in our tests against measurement. It also puts Yb's filled 4f levels too high, which narrows the gap of a compound of divalent Yb or closes it.", "r²SCAN can give a metal moments that are too large, or that the real one lacks, and can choose the wrong order."], "caution": "Some of these results are doubtful; see the notes after them.", "values": {"sites": {"Li1": {"Vzz_1e21_V_per_m2": -0.02}, "Li2": {"Vzz_1e21_V_per_m2": 0.03}, "Yb": {"Vzz_1e21_V_per_m2": null}, "Sb": {"Vzz_1e21_V_per_m2": 6.27, "asymmetry": 0.01, "Vzz_axis": "along c (towards a neighbouring Li)", "isotope": "121Sb", "quadrupole_coupling_size_MHz": 82.3, "highest_NQR_line_MHz": 24.7}}}, "structure": {"cell": {"a": 4.574, "c": 7.078}, "sites": [["Li", "1a", 0, 0, 0], ["Li", "2d", "1/3", "2/3", 0.1549], ["Yb", "1b", 0, 0, 0.5], ["Sb", "2d", "1/3", "2/3", 0.7473]], "relaxed_in": "r²SCAN", "starting_structure": "a calculated one from the Alexandria database"}, "ground_state": {"method": "r²SCAN", "program": "dft", "energy_above_hull_meV_per_atom": 0, "magnetic_order": "antiferromagnetic", "kind_of_order_is_decided_in_this_method": false}, "notes_on_the_results": {"notes": ["In 10²¹ V/m², Vzz comes out as −2.03 (asymmetry 0.33) at Yb. That isn't given as a value, since the f shell may be partly filled, and this calculation can't be relied on for which of its orbitals are filled.", "By Löwdin's projections, Sb's p orbital along the axis of Vzz holds 1.40 electrons, and the two across it 1.44 each on average. These counts move charge from anions to cations, so they compare only between sites with like neighbours, and to about 0.03 electron. In our tests an imbalance of under 0.2 electron followed the gradient poorly.", "At Li1 and Li2, a coarser mesh of k-points may change the gradient by up to a quarter, or by 0.04 × 10²¹ V/m² where it is small.", "At Li1 the asymmetry comes out as 0.00, and 7Li's coupling and highest NQR line as 0.016 and 0.008 MHz. Only Vzz is given as a value, and it shows only that the gradient is near zero, since in a metal so small a one may be mostly the k-mesh's noise.", "At Li2 the asymmetry comes out as 0.01, and 7Li's coupling and highest NQR line as 0.025 and 0.012 MHz. Only Vzz is given as a value, and it shows only that the gradient is near zero, since in a metal so small a one may be mostly the k-mesh's noise.", "The remaining notes are on the crystal's structure and ground state.", "The magnetic order is undecided, since the lowest states are too close to rank with confidence.", "Spin–orbit coupling takes the ground state's density of states at the Fermi level from 0.73 to 0.90 per eV per atom. So large a change may come from a sharp peak, and is then unreliable."]}, "run_times": {"this_property": ["r²SCAN single point with electric field gradients (12 atoms, 720 k-points, spin-polarised): 5.0 min on 32 vCPUs (Intel Xeon).", "r²SCAN single point with electric field gradients (12 atoms, 336 k-points, spin-polarised): 90 s on 16 vCPUs (AMD EPYC).", "r²SCAN single point (12 atoms, 486 k-points, spin-polarised): 5.0 min on 16 vCPUs (Intel Xeon).", "Together these used 4.4 vCPU-hours."]}}